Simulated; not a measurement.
{"formula": "NaSr3Br7", "space_group": "Cmcm", "property": "effective masses", "method": {"name": "r²SCAN+rVV10 without spin–orbit coupling or phonons, as the bare bands' conductivity masses, averaged over each edge's carriers at 300 K", "program": "The DFT code and BoltzTraP2 26.3.1", "known_error": "In our tests against HSE06 with spin–orbit coupling, r²SCAN's mean masses were 8% off for the electrons of 12 semiconductors and 13% off for the holes of nine, which were mostly too light."}, "notes": ["A carrier's mass is the harmonic mean over directions.", "The distance to the next band is the least at one k-point, among the states within 0.1 eV of the edge.", "Values are capped at 50 mₑ. A heavier mass is only rough, and the interpolation's noise can make it far too light.", "The remaining notes are on the crystal's structure and ground state.", "The gap of a halide in r²SCAN+rVV10 is typically 25 to 35% too narrow, by our tests."], "values": {"electron_mass_mₑ": 0.37, "electron_masses_by_direction_mₑ": {"along b": 0.36, "along a": 0.36, "along c": 0.4}, "electron_density_of_states_mass_mₑ": 0.37, "effective_density_of_conduction_states_at_300_K_per_cm3": 5.5e+18, "conduction_bottom_at": "Γ", "distance_to_the_next_conduction_band_eV": 0.61, "hole_mass_mₑ": 1.4, "hole_masses_by_direction_mₑ": {"along b": 0.51, "along c": 9.9, "along a": "over 50"}, "hole_density_of_states_mass_mₑ": 6.8, "effective_density_of_valence_states_at_300_K_per_cm3": 4.4e+20, "valence_top_at": "Γ", "distance_to_the_next_valence_band_eV": 0.0}, "structure": {"cell": {"a": 10.423, "b": 14.316, "c": 9.985}, "sites": [["Na", "4a", 0, 0, 0], ["Sr", "4b", 0, 0.5, 0], ["Sr", "8g", 0.2241, 0.227, 0.25], ["Br", "4c", 0, 0.0903, 0.25], ["Br", "4c", 0, 0.3674, 0.25], ["Br", "4c", 0, 0.6378, 0.25], ["Br", "16h", 0.2311, 0.1239, 0.5293]], "relaxed_in": "r²SCAN+rVV10", "starting_structure": "a calculated one from the Alexandria database"}, "ground_state": {"method": "r²SCAN+rVV10", "program": "dft", "energy_above_hull_meV_per_atom": 63, "magnetic_order": "none"}, "notes_on_the_results": {"notes": ["Holes, whose edge lies at Γ: 0.51 mₑ along b, 9.92 along c and over 51 along a, with a harmonic mean of 1.44. Their density-of-states mass, with all bands and valleys, is 6.79 mₑ. At the edge's own wavevector, the next band lies 0.09 eV lower. Among the states within 0.1 eV of the edge, that vertical distance falls to zero."]}, "run_times": {"this_property": ["r²SCAN+rVV10 single point with band energies, 6 runs (22 atoms, 16 k-points): from 7 s (bands at 18 k-points) to 40 s (bands at 320 k-points) on 16 vCPUs (AMD EPYC), summing to 2.3 min.", "BoltzTraP2, band interpolation and Boltzmann transport (22 atoms, 9 bands, 615 irreducible k-points): 8 s on 4 vCPUs (Intel Xeon).", "Together these used 37 vCPU-minutes."]}}